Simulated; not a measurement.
{"formula": "Tm4Ni2InGe4", "space_group": "C2/m", "property": "orbital make-up of the electronic states", "method": {"name": "r²SCAN, with Löwdin's projections of the states", "program": "our DFT code", "known_error": "In our tests on 61 crystals, our DFT code and VASP agreed within 0.05 eV on a centre and 1 point on a share nine times in ten, but another choice of orbitals often changes a share by 10 to 60% of itself, and typically moves a centre by 0.1 eV, or by 0.3 for an early metal's d and 0.7 for a metal's p."}, "notes": ["Our DFT code projects the states on free atoms' orbitals, made orthogonal by Löwdin's method, and our own script averages over energy, so counts and shares are approximate.", "A shell's centre is the mean energy of the middle 80% of its filled states, over all its element's atoms, and its marks are the means around their 10% and 90% points. Its count includes its share of the bonds, so a formally empty shell has one too.", "Energies are from the Fermi level, and states are counted down to −12 eV, or −17 for Tm 5d, In 5s, In 5p, Ge 4s and Ge 4p. A shell may have gaps between its marks, so its centre is a mean and needn't be a level. Weight in a distant band can pull a mark far out, and the centre too.", "Densities of states are of both spins, and are converged to about 5%, except beside narrow peaks and in dips. Those at the Fermi level are averaged over about 0.1 eV, so beside a steep edge they take in its tail.", "The rest of the states lies in shells that aren't named, such as most elements' outer s, or in no orbital, as between the atoms. Most metals' empty p shells aren't projected on, so their neighbours' counts and shares take in part of that weight.", "The d shell of Tm is wide enough to take in part of the neighbours' states, so its weight in the filled states and at the Fermi level can be too high.", "These states are calculated without spin–orbit coupling, which would split In 5p.", "The remaining notes are on the crystal's structure and ground state.", "Tm is calculated as trivalent, with its 4f electrons held in the core, so their moment and levels are left out. Its PAW file is pslibrary's, regenerated with an added f projector that was set by agreement with VASP."], "structure": {"cell": {"a": 15.249, "b": 4.169, "c": 6.929, "beta": 108.68}, "sites": [["Tm", "4i", 0.3442, 0, 0.0623], ["Tm", "4i", 0.4072, 0, 0.6071], ["Ni", "4i", 0.2166, 0, 0.6455], ["In", "2a", 0, 0, 0], ["Ge", "4i", 0.065, 0, 0.6631], ["Ge", "4i", 0.2031, 0, 0.2698]], "relaxed_in": "r²SCAN", "starting_structure": "a measured one from the Crystallography Open Database"}, "values": {"filled_shells": {"Tm 5d": {"electrons_per_atom": 2.2, "centre_eV": -2.73, "lower_mark_eV": -7.9, "upper_mark_eV": -0.5}, "Ni 3d": {"electrons_per_atom": 8.9, "centre_eV": -2.04, "lower_mark_eV": -3.3, "upper_mark_eV": -0.8}, "In 5s": {"electrons_per_atom": 1.0, "centre_eV": -6.24, "lower_mark_eV": -9.6, "upper_mark_eV": -2.7}, "In 5p": {"electrons_per_atom": 2.1, "centre_eV": -3.24, "lower_mark_eV": -8.9, "upper_mark_eV": -0.8}, "Ge 4s": {"electrons_per_atom": 1.3, "centre_eV": -9.12, "lower_mark_eV": -10.9, "upper_mark_eV": -5.2}, "Ge 4p": {"electrons_per_atom": 3.1, "centre_eV": -3.14, "lower_mark_eV": -5.9, "upper_mark_eV": -0.9}}, "states_at_the_fermi_level_per_eV_per_atom": 0.28, "mean_states_per_eV_per_atom_in_ranges_from_the_fermi_level": {"−1.5 to 0 eV": 0.64, "−0.3 to 0 eV": 0.4, "0 to 0.3 eV": 0.25, "0 to 1.5 eV": 0.38}, "shares_at_the_fermi_level_percent": {"Tm 5d": 42, "Ni 3d": 25, "Ge 4p": 21, "In 5p": 5, "Ge 4s": 2, "the rest": 5}, "states_at_the_fermi_level_per_eV_per_atom_of_its_element": {"Tm 5d": 0.32, "Ni 3d": 0.39, "In 5s": 0.013, "In 5p": 0.14, "Ge 4s": 0.012, "Ge 4p": 0.16}}, "ground_state": {"method": "r²SCAN", "program": "our DFT code", "energy_above_hull_meV_per_atom": 0, "magnetic_order_without_4f_moments": "none"}, "notes_on_the_results": {"notes": ["Within 1.5 eV of the Fermi level the density of states, per eV and atom and averaged over about 0.1 eV, is highest (1.04) at −1.35 eV. Within 1.5 eV of the Fermi level it is lowest (0.24) at +0.30 eV."]}, "run_times": {"this_property": ["Our DFT code, r²SCAN single point with density of states (11 atoms, 486 k-points, 2,560-point k-mesh for the density of states): 62 s on 16 vCPUs (AMD EPYC)."]}}